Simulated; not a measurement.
{"formula": "Ba3In2O5Te", "space_group": "P4/mmm", "property": "Bader charges", "method": {"name": "r²SCAN, with Bader's analysis of the density", "program": "our DFT code", "known_error": "In our tests on over 100 crystals, our DFT code's and VASP's mean charges of an element differed by 0.01 e in the median, and by about 0.3 e at most, in perchlorates, where our DFT code's match a calculation with all the electrons."}, "notes": ["Sites are numbered by element in the order of the structure's list, and are given only where an element's atoms differ by 0.05 e or more.", "A Bader charge is not an oxidation state: in a salt it's usually smaller, and in an alloy it also counts how the atoms share the space.", "Our own script averages the atoms' charges, and gives any maximum of the density on a bond between two like atoms of a non-metal or metalloid to those atoms.", "The values leave out spin–orbit coupling.", "The remaining notes are on the crystal's structure and ground state.", "The gap of an oxide of Zn, Cd, In or tetravalent Sn in r²SCAN is often half the real one.", "With spin–orbit coupling a gap in r²SCAN is usually too narrow, so it needn't be nearer the real one than the gap without."], "structure": {"cell": {"a": 4.266, "c": 11.963}, "sites": [["Ba", "1a", 0, 0, 0], ["Ba", "2g", 0, 0, 0.3347], ["In", "2h", 0.5, 0.5, 0.1727], ["O", "1c", 0.5, 0.5, 0], ["O", "4i", 0, 0.5, 0.1942], ["Te", "1d", 0.5, 0.5, 0.5]], "relaxed_in": "r²SCAN", "starting_structure": "a calculated one, made by putting other elements into a structure from the Materials Project or the Crystallography Open Database and relaxing it with the learned potential PET-OMat"}, "values": {"mean_charges_e": {"Ba": 1.5, "In": 1.86, "O": -1.38, "Te": -1.35}, "charges_of_unlike_sites_e": {"Ba1": 1.59, "Ba2": 1.46}, "mean_basin_volumes_Å3": {"Ba": 24.5, "In": 12.9, "O": 14.7, "Te": 45.1}}, "ground_state": {"method": "r²SCAN", "program": "our DFT code", "energy_above_hull_meV_per_atom": 0, "magnetic_order": "none"}, "run_times": {"this_property": ["Our DFT code, r²SCAN single point with Bader charges (11 atoms, 196 k-points): 14 s on 4 vCPUs (AMD EPYC)."]}}